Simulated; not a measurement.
{"formula": "LiBaErS3", "space_group": "Cmcm", "property": "band gap", "method": {"name": "HSE06, without phonons or spin–orbit coupling", "program": "our DFT code", "known_error": "In our tests on six semiconductors with 4f electrons in the core, HSE06's gap was narrower than the measured one, mostly an edge of absorption, by 0.35 eV on average and by up to 0.6."}, "notes": ["Real 4f levels can lie within the gap, and absorb light below it.", "Coordinates of k are in the reciprocal axes of the conventional cell.", "The remaining notes are on the crystal's structure and ground state.", "Er is calculated as trivalent, with its 4f electrons held in the core, so their moment and levels are left out. Its PAW file is pslibrary's, regenerated with an added f projector that was set by agreement with VASP."], "structure": {"cell": {"a": 4.064, "b": 13.492, "c": 10.196}, "sites": [["Li", "4c", 0, 0.4704, 0.25], ["Ba", "4c", 0, 0.7445, 0.25], ["Er", "4a", 0, 0, 0], ["S", "4c", 0, 0.0649, 0.25], ["S", "8f", 0, 0.3706, 0.0591]], "relaxed_in": "r²SCAN", "starting_structure": "a calculated one, made by putting other elements into a structure from the Materials Project or the Crystallography Open Database and relaxing it with the learned potential PET-OMat"}, "values": {"band_gap_eV": 2.73, "gap_type": "indirect", "valence_top_at": "Γ", "conduction_bottom_at": "zone-boundary point k = (0, 1, 0)", "least_direct_gap_eV": 2.91, "least_direct_gap_at": "zone-boundary point k = (0, 1, 0)"}, "ground_state": {"method": "r²SCAN", "program": "our DFT code", "energy_above_hull_meV_per_atom": 0, "band_gap_eV": 2.22, "magnetic_order_without_4f_moments": "none"}, "run_times": {"this_property": ["Our DFT code, HSE06 single point with band energies (12 atoms, 48 k-points, bands at 1 k-point): 2.1 min on 16 vCPUs (Intel Xeon)."]}}